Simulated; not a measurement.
{"material": "amorphous Hf₆₇Zr₃₃ oxide", "family": "amorphous high-κ oxides", "design": {"base": "Hf", "second": "Zr", "second_percent": 33, "third": null, "third_percent": 0, "fourth": null, "fourth_percent": 0, "nitrogen": 0}, "nominal_atomic_percent": {"Hf": 22.33, "O": 66.67, "Zr": 11.0}, "method": "One cell of this glass, which learned potentials quenched from the melt and DFT then relaxed. One cell's values scatter about the glass's. Springs kept the hot anions from pairing. So fast a quench leaves more disorder than a real glass has, and the composition may really crystallise or unmix. VASP then calculated the cells in r²SCAN+rVV10 at one k-point, without spin. A cell counts as relaxed if no force is over 0.15 eV/Å. A learned potential proposes how the ions follow a strain or a field, and directions in which it slides are pinned. That can leave one cell's modulus a fifth too high. The moduli are Voigt's averages, an upper bound. Neighbours are counted within 1.32 times the cation's usual distance to its three nearest anions, and their means are over the cations. The mean bond length averages each kind of bond's median. The formation energy is from the elements' crystals and molecules, whose runs had their own cutoff and k-meshes, with no correction. The electrons' responses are plain r²SCAN's. The spectrum is of independent electrons on a finer mesh, with the empty bands raised by HSE06's shift. Tauc's line is fitted where α is 30,000 to 200,000 per cm, and no gap is given where it ends well below the cells' lowest transitions. The index is at 633 nm, from ε∞ in a finite field, with that spectrum's dispersion.", "check_against_measurements": {"summary": "Against measurements on dense films and bulk glasses of oxides and oxynitrides, this method's mean error, and its root-mean-square error in a change, were: density 1% low and 5% (45 cases); Young's modulus 18% low and 21% (29 cases); index 1% high and 3% (34 cases); dielectric constant κ 3% low and 37% (76 cases); Tauc gap 13% low and 23% (31 cases, and 1 with no value). Over amorphous materials of all sorts, they were 1% high and 2% for 50 bond lengths, and 1% high and 13% for 53 coordination numbers. No formation energy or thermal conductivity was compared.", "properties": {"density": {"bar": "met", "least_change_taken_as_resolved": "12%"}, "Young's modulus": {"bar": "missed, with an error in a change of 21% (23% among films), against a bar of 11% and 64% for predicting no change", "least_change_taken_as_resolved": "26%"}, "refractive index": {"bar": "missed, with an error in a change of 4.1% among films, against a bar of 3.5% and 19% for predicting no change", "least_change_taken_as_resolved": "7%"}, "dielectric constant κ": {"bar": "missed, with an error in a change of 37% (45% among films), against a bar of 15% and 90% for predicting no change", "least_change_taken_as_resolved": "57%"}, "Tauc gap": {"bar": "missed, with an error in a change of 23%, against a bar of 9% and 39% for predicting no change", "least_change_taken_as_resolved": "26%"}, "mean bond length": {"bar": "missed, with an error in a change of 2.7% among films, against a bar of 2% and 22% for predicting no change", "least_change_taken_as_resolved": "4%"}, "mean coordination number": {"bar": "missed, with an error in a change of 13% (15% among films), against a bar of 10% and 69% for predicting no change", "least_change_taken_as_resolved": "17%"}}}, "known_limit": "In the comparison with measurements, five of nine films with much La or Zr had a calculated κ of 1.6 to 1.8 times the measured one, though two of LaLuO₃ had a third too little. So a rise in κ that comes from adding either may not be real.", "atoms_in_the_cell": {"Hf": 22, "O": 66, "Zr": 11}, "density_g_per_cm3": 8.044, "youngs_modulus_gpa": 132.862, "mean_coordination": 6.394, "mean_bond_length_angstrom": 2.116, "formation_energy_ev_per_atom": -3.697, "static_dielectric_constant": 19.916, "refractive_index": 2.116, "tauc_gap_ev": 5.263, "bulk_modulus_gpa": 120.82, "shear_modulus_gpa": 50.452, "electronic_dielectric_constant": 4.34, "hse06_gap_between_levels_at_gamma_ev": 5.046, "failures": [], "structure_from_the_learned_potential": {"cubic_cell_side_angstrom": 10.732, "positions_angstrom": {"Hf": [[4.433, 0.071, 4.762], [9.377, 10.065, 7.364], [9.555, 3.055, 7.453], [6.892, 6.644, 1.141], [3.934, 2.063, 1.021], [9.701, 4.446, 4.328], [7.603, 1.094, 4.871], [7.37, 3.188, 2.186], [4.875, 6.348, 8.822], [9.285, 1.499, 10.244], [6.093, 8.844, 6.936], [7.963, 8.737, 9.845], [0.418, 10.069, 4.62], [2.36, 3.56, 9.151], [4.071, 0.834, 8.652], [5.791, 6.197, 4.046], [1.46, 6.821, 10.193], [6.195, 3.427, 9.682], [4.292, 3.285, 4.134], [8.58, 7.274, 4.731], [2.54, 8.925, 7.111], [6.824, 4.007, 6.323]], "O": [[7.297, 0.161, 2.905], [5.051, 4.788, 5.477], [6.292, 7.807, 8.719], [10.021, 6.054, 5.706], [7.905, 2.246, 6.565], [0.044, 0.394, 0.391], [1.082, 8.559, 0.418], [3.473, 9.366, 1.402], [1.58, 7.717, 8.442], [4.956, 6.68, 2.142], [2.196, 1.186, 1.687], [1.018, 0.784, 5.844], [6.33, 10.378, 5.499], [3.466, 3.679, 2.246], [4.747, 1.139, 2.758], [10.646, 5.814, 8.885], [10.634, 6.139, 0.728], [2.581, 4.153, 5.082], [5.934, 4.698, 8.068], [6.517, 7.516, 5.498], [6.458, 8.592, 0.678], [7.652, 5.241, 4.864], [1.673, 7.098, 6.094], [4.205, 7.566, 7.19], [4.603, 0.357, 10.721], [0.247, 3.683, 3.028], [4.372, 10.213, 7.045], [1.247, 8.785, 3.202], [9.715, 8.665, 8.848], [8.33, 2.854, 3.94], [10.611, 3.134, 0.01], [5.786, 1.861, 8.649], [7.472, 9.908, 8.08], [5.694, 5.499, 10.635], [9.155, 8.574, 1.102], [3.897, 6.836, 4.464], [4.912, 9.295, 3.449], [9.741, 1.112, 8.321], [7.321, 7.101, 3.037], [3.229, 2.298, 7.574], [2.019, 4.863, 10.62], [3.237, 5.133, 8.025], [5.841, 2.289, 5.066], [3.236, 1.696, 4.816], [8.298, 3.241, 9.574], [4.182, 3.598, 10.32], [8.159, 6.666, 10.247], [0.825, 3.242, 7.941], [8.931, 1.893, 1.537], [2.595, 1.691, 10.016], [10.505, 3.235, 5.7], [5.868, 4.3, 3.038], [0.453, 9.213, 6.612], [3.55, 6.891, 10.205], [9.215, 0.05, 5.47], [2.589, 10.058, 8.908], [8.087, 10.657, 0.005], [8.079, 4.783, 1.305], [8.834, 8.191, 6.5], [10.55, 0.569, 3.098], [8.464, 4.638, 7.323], [2.286, 6.648, 1.903], [9.795, 6.224, 3.289], [9.522, 8.859, 3.692], [6.13, 2.483, 0.805], [2.792, 9.575, 5.031]], "Zr": [[10.655, 7.607, 2.133], [3.14, 5.828, 6.081], [1.757, 2.508, 6.11], [0.406, 2.178, 1.835], [9.467, 5.029, 10.361], [2.02, 10.324, 0.186], [3.729, 5.39, 1.041], [9.006, 10.401, 1.998], [10.581, 7.175, 7.293], [3.156, 8.139, 3.04], [5.443, 10.101, 1.653]]}}, "structure_relaxed_by_dft": {"cubic_cell_side_angstrom": 10.731, "positions_angstrom": {"Hf": [[4.443, 0.079, 4.749], [9.407, 10.07, 7.376], [9.547, 3.065, 7.468], [6.895, 6.633, 1.149], [3.935, 2.062, 1.013], [9.701, 4.448, 4.325], [7.612, 1.092, 4.874], [7.358, 3.16, 2.19], [4.876, 6.357, 8.826], [9.267, 1.494, 10.241], [6.104, 8.847, 6.932], [7.958, 8.727, 9.834], [0.401, 10.067, 4.616], [2.362, 3.559, 9.144], [4.074, 0.832, 8.644], [5.795, 6.197, 4.045], [1.447, 6.815, 10.174], [6.191, 3.448, 9.69], [4.284, 3.281, 4.13], [8.581, 7.273, 4.733], [2.546, 8.93, 7.112], [6.823, 4.012, 6.324]], "O": [[7.304, 0.206, 2.909], [5.051, 4.789, 5.472], [6.298, 7.813, 8.722], [10.02, 6.051, 5.697], [7.913, 2.262, 6.56], [0.025, 0.383, 0.401], [1.087, 8.548, 0.412], [3.475, 9.357, 1.397], [1.584, 7.72, 8.429], [4.963, 6.672, 2.144], [2.192, 1.174, 1.673], [1.003, 0.788, 5.843], [6.333, 10.378, 5.5], [3.468, 3.666, 2.247], [4.735, 1.134, 2.751], [10.64, 5.814, 8.887], [10.635, 6.139, 0.728], [2.585, 4.155, 5.084], [5.925, 4.706, 8.069], [6.527, 7.513, 5.5], [6.464, 8.582, 0.681], [7.65, 5.24, 4.862], [1.68, 7.094, 6.092], [4.218, 7.565, 7.189], [4.602, 0.348, 10.702], [0.256, 3.679, 3.03], [4.386, 10.203, 7.058], [1.252, 8.801, 3.203], [9.723, 8.664, 8.856], [8.332, 2.855, 3.945], [10.602, 3.124, 0.006], [5.776, 1.881, 8.657], [7.491, 9.905, 8.07], [5.691, 5.499, 10.627], [9.152, 8.558, 1.107], [3.908, 6.852, 4.475], [4.923, 9.297, 3.444], [9.743, 1.118, 8.323], [7.326, 7.102, 3.04], [3.227, 2.3, 7.574], [2.012, 4.859, 10.62], [3.234, 5.144, 8.037], [5.839, 2.277, 5.05], [3.232, 1.696, 4.818], [8.29, 3.236, 9.555], [4.176, 3.608, 10.328], [8.158, 6.662, 10.251], [0.822, 3.229, 7.948], [8.928, 1.898, 1.533], [2.61, 1.697, 10.015], [10.508, 3.259, 5.713], [5.869, 4.293, 3.035], [0.462, 9.215, 6.607], [3.541, 6.88, 10.21], [9.21, 0.041, 5.479], [2.572, 10.069, 8.898], [8.08, 10.65, 0.007], [8.069, 4.76, 1.308], [8.845, 8.195, 6.503], [10.54, 0.572, 3.099], [8.452, 4.653, 7.322], [2.282, 6.643, 1.925], [9.788, 6.22, 3.283], [9.525, 8.857, 3.689], [6.115, 2.476, 0.8], [2.804, 9.586, 5.042]], "Zr": [[10.664, 7.605, 2.132], [3.15, 5.828, 6.082], [1.745, 2.513, 6.108], [0.404, 2.178, 1.831], [9.464, 5.023, 10.371], [2.007, 10.321, 0.179], [3.715, 5.39, 1.039], [9.007, 10.398, 1.993], [10.582, 7.177, 7.284], [3.158, 8.14, 3.052], [5.432, 10.093, 1.635]]}}, "run_times": ["melt and quench on the learned potential PET-MAD-S 1.6 (with VASP's single points, to correct its pressure), 6 runs (99 to 102 atoms): 6,567 to 11,478 s each on 4 vCPUs (AMD EPYC).", "r²SCAN+rVV10 relaxation in VASP, 6 runs (99 to 102 atoms): 400 to 1,282 s each on 16 vCPUs (AMD EPYC, Intel Xeon).", "r²SCAN response to a field in VASP, 4 runs (99 to 102 atoms): 1,386 to 2,286 s each on 16 vCPUs (AMD EPYC).", "r²SCAN+rVV10 force constants in VASP, 4 runs (99 to 102 atoms): 801 to 1,277 s each on 16 vCPUs (AMD EPYC).", "r²SCAN+rVV10 elastic constants in VASP, 6 runs (99 to 102 atoms): 949 to 1,501 s each on 16 vCPUs (AMD EPYC, Intel Xeon).", "HSE06 levels in VASP, 4 runs (99 to 102 atoms): 182 to 296 s each on 16 vCPUs (AMD EPYC, Intel Xeon).", "r²SCAN optical spectrum in VASP, 4 runs (99 to 102 atoms): 614 to 939 s each on 16 vCPUs (AMD EPYC)."]}